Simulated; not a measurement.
{"formula": "Bi2S3", "space_group": "Pnma", "property": "relaxed structure and ground state", "method": {"name": "rev-vdW-DF2", "program": "VASP 6.6.1", "in_general": "The crystal is relaxed with density functional theory in VASP, a plane-wave PAW code, using rev-vdW-DF2, a nonlocal van der Waals functional, with spin. DFT starts from a learned potential's guess (PET-MAD or PET-OMat) where that lies near the starting structure, and from the starting structure too where the guess goes far. A few collinear magnetic orders are tried wherever a moment survives, and the relaxation keeps the starting symmetry unless such an order lowers it. All this is at 0 K, for perfectly ordered crystals, without zero-point energy, spin–orbit coupling or a Hubbard U. VASP gives the energies, forces and stresses, and our own optimiser moves the atoms and the cell, with the stress corrected for the finite cutoff.", "caveats": ["Spin–orbit coupling, which is left out, may narrow or close this gap. In our tests on 266 insulators with bismuth, pooled over methods from PBE and r²SCAN to hybrids and G₀W₀, it took 0.45 eV off the gap in the median, and up to 1.7."]}, "values": {"volume_Å3_per_atom": 25.06, "density_g_per_cm3": 6.81, "formation_energy_eV_per_atom": -0.422, "band_gap_eV": 1.23, "least_direct_gap_eV": 1.29, "magnetic_order": "none"}, "structure": {"cell": {"a": 11.301, "b": 4.006, "c": 11.071}, "sites": [["Bi", "4c", 0.0083, 0.25, 0.1742], ["Bi", "4c", 0.3364, 0.25, 0.9671], ["S", "4c", 0.0502, 0.25, 0.6296], ["S", "4c", 0.2167, 0.25, 0.305], ["S", "4c", 0.3777, 0.25, 0.5571]], "relaxed_in": "rev-vdW-DF2", "starting_structure": "a measured one from the Crystallography Open Database", "before_relaxation": {"space_group": "Pnma", "cell": {"a": 11.354, "b": 3.991, "c": 11.188}, "sites": [["Bi", "4c", 0.0167, 0.25, 0.1744], ["Bi", "4c", 0.3408, 0.25, 0.9659], ["S", "4c", 0.0492, 0.25, 0.6287], ["S", "4c", 0.2171, 0.25, 0.308], ["S", "4c", 0.3752, 0.25, 0.5575]]}}, "measured": ["Measured at an unlisted temperature: a = 11.354 Å, b = 3.991 Å and c = 11.188 Å (Kyono and Kimata, American Mineralogist 89, 932, 2004; COD 9003474). The relaxed volume is 1.1% smaller. In the measured cell, the relaxed fractional coordinates put every atom within 0.10 Å of its measured place."], "notes_on_the_results": {"notes": ["Relaxed Bi₂S₃: space group Pnma, 20 atoms in the primitive cell, 25.06 Å³ per atom, 6.81 g/cm³", "Neighbours: Bi1 has 7 S at 2.71 to 3.30 Å. Bi2 has 7 S at 2.64 to 3.30 Å. S1 has 5 Bi (1 at 2.64, 2 at 2.98 and 2 at 3.03 Å). S2 has 4 Bi (3 at 2.76 and 1 at 3.30 Å). S3 has 5 Bi (2 at 2.71, 1 at 2.96 and 2 at 3.30 Å).", "The strongest bonds, judged by their lengths, form layers, and the shortest contact between those is Bi–S at 3.30 Å.", "Formation energy: −0.422 eV per atom, from rhombohedral Bi (space group R-3m) and orthorhombic S₈ (space group Fddd).", "Magnetism: no moments survive from a start with parallel spins.", "Band gap (rev-vdW-DF2): 1.23 eV, indirect, from a point near k = (0.33, 0, 0) to Γ. At their nearest, the two edges' k-points lie 0.19 Å⁻¹ apart. The least direct gap is 1.29 eV, at a point near k = (0, 0, 0.17). Spin–orbit coupling, which is left out, may narrow or close this gap. In our tests on 266 insulators with bismuth, pooled over methods from PBE and r²SCAN to hybrids and G₀W₀, it took 0.45 eV off the gap in the median, and up to 1.7. Here k is in the reciprocal axes of the conventional cell."]}, "run_times": {"this_calculation": ["VASP, rev-vdW-DF2 single point (20 atoms, 12 k-points, spin-polarised, light settings): 2.7 min on 32 vCPUs (AMD EPYC).", "The learned potential PET-OMat, finite-difference Hessian to precondition DFT's relaxation, 2 runs (20 atoms): 10 s each on 4 vCPUs (AMD EPYC).", "VASP, rev-vdW-DF2 relaxation, 2 runs (20 atoms): 5.8 min (40 k-points, 3 steps) and 7.6 min (12 k-points, 6 steps) on 32 vCPUs (AMD EPYC).", "VASP, rev-vdW-DF2 single point with band energies (20 atoms, 20 k-points, bands at 89 k-points): 6.0 min on 32 vCPUs (AMD EPYC).", "Together these used 12 vCPU-hours."]}}